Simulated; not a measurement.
{"series": "XPS lines: the dangling bonds of one stack, in a stack of SiO₂ on Si(001) (model 4)", "what_changes": "its site. The atom with the hole differs too, as each member says", "about": "These values are gathered from the members' own records, and the series may have further members that aren't given here. A pair of members is compared in the methods that have both. The methods disagree on it if two put it in opposite orders, each by more than any stated margin, and it's otherwise too close to tell if one is within that margin. Signs are counted likewise. A percentage is null where the mean size is within the margin. Agreement between methods doesn't show that they're right.", "quantities": [{"quantity": "the change that the defect makes in an atom's O 1s binding energy, in eV, with the defect in charge −1", "methods_and_checks": ["XPS binding energies by ΔSCF in VASP 6.6.1, with plane waves to 420 eV and PAW potentials, in the screened hybrid HSE06, the meta-GGA r²SCAN and the GGA PBEsol, each self-consistent. A binding energy is the total energy with one core electron taken from one atom, less the ground state's, with the atoms held. The valence electrons relax about the hole. The hole is spherical and has no spin, and the other core electrons are frozen, so there are no multiplets, spin–orbit splittings, satellites or widths. The structures were relaxed beforehand in our DFT code's HSE06. The runs have the one k-point (¼, ¼, ¼). The electron leaves the cell, and the hole's periodic images are removed by this study's own solution of Komsa and Pasquarello's model, with the layers' calculated optical permittivities. That leaves a lone hole at its nearest interface, with the thick layer on each side going on for ever, and with any layer of under 8.5 Å between them as it is. No layer has free carriers. The defect has the lowest form that a search found near its site, from starts that were built by rule or proposed by learned potentials. It's named as it was built, and its bonds show what it became. Only a few of the added and near atoms have a hole. Most near ones were picked for a bond to an added atom or for the largest change of their potential in our DFT code, so they aren't typical. Each charge has the spin that a search for lower electronic states found in our DFT code, and keeps it with the hole. Of the charges that stayed at the defect, those given are up to three that HSE06 has lowest as the Fermi level crosses the gap of Si, with the one at its top, and the neutral one of a bare O vacancy. None under −4 was tried, and those over +4 only for some impurities and added protons. The defect's own images are removed by that model too, with static permittivities, and its cell is lined up with the clean stack at the far atoms. Each binding energy is calculated as a difference from the same line in a gas, and put on an absolute scale by the measured O 1s at 539.9 eV in H₂O (as given in Huang, J. Chem. Theory Comput., 20, 7990, 2024). A shift uses no measured value. The valence edge of Si is its bulk's, at the layer's middle in the clean stack, in each functional's own bands, and a crystal's includes spin–orbit coupling. Its distance from this cell's last filled level is our DFT code's, with r²SCAN's for PBEsol. A measurement from the Fermi level is higher by that level's height over the edge. Against measurements, this study's HSE06 values (r²SCAN's at metals) were off on average by 0.32 eV (28.4%) in 55 shifts of atoms at interfaces or defects (with the right sign in 50 of the 51 of 0.3 eV or more), 0.33 eV (12.1%) in 16 shifts between layers (with the right sign in 16 of the 16 of 0.3 eV or more) and 0.42 eV (42% of a typical shift of 1 eV) in 38 lines counted from another element's or from a metal's Fermi level. Our marks are 25% with nine right signs in ten for each of the first two groups, and 0.5 eV for the third. By those, the first misses. Without GeO₂'s values, whose miss led us to change Ge's PAW file, the first group was 0.29 eV (26.6%) off, and the first misses. 49 more measured values have no calculated one. A measured peak's assignment to a bonding is itself often inferred, and some were measured on another shell, as Ga's and Ge's 3d. Of the shifts in the first two groups, O's 12 were 0.50 eV (32.1%) off. As a test of the frozen core, HSE06's shifts between gas molecules were set against all-electron ΔSCF in PySCF: O 1s was, on average over 15 shifts, 0.02 eV (1%) off. Each value is one atom's, in one small model, and atoms of one bonding differ by a few tenths of an eV in a glass. The core is frozen but for the hole."], "members": [{"member": "a dangling bond on O, backed by one Si (built at H126), 7.5 Å into the amorphous SiO₂ from interface 1: O125, 0.0 Å from the defect's centre, with bonds to one Si", "HSE06": -5.49, "r²SCAN": -5.43, "PBEsol": -5.2}, {"member": "a dangling bond on O, backed by one Si (built at H130), 3.1 Å into the amorphous SiO₂ from interface 2: O129, 0.0 Å from the defect's centre, with bonds to two Si", "HSE06": -2.64, "r²SCAN": -2.62, "PBEsol": -2.41}, {"member": "a dangling bond on O, backed by one Si (built at H130), 3.1 Å into the amorphous SiO₂ from interface 2: O267, 3.5 Å from the defect's centre, with bonds to two Si", "HSE06": -2.32, "r²SCAN": -2.29, "PBEsol": -2.14}, {"member": "a dangling bond on Si, backed by three Si (a centre of the Pb family) (built at H119), 1.1 Å into the Si from interface 1: O218, 3.4 Å from the defect's centre, with bonds to two Si", "HSE06": -0.8, "r²SCAN": -0.76, "PBEsol": -0.69}, {"member": "a dangling bond on Si, backed by three Si (a model of the Pb1 centre) (built at H122), 0.5 Å into the Si from interface 2: O262, 3.5 Å from the defect's centre, with bonds to two Si", "HSE06": -0.72, "r²SCAN": -0.68, "PBEsol": -0.6}], "agreement": {"margin": 0.1, "all methods": {"on_each_member's_sign": {"agree": 5, "disagree": 0}, "on_each_pair's_order": {"agree": 9, "disagree": 0, "too_close_to_tell": 1}}, "r²SCAN against HSE06": {"on_each_member's_sign": {"agree": 5, "disagree": 0}, "on_each_pair's_order": {"agree": 9, "disagree": 0, "too_close_to_tell": 1}, "mean_difference": 0.038, "mean_absolute_difference_as_percent_of_the_mean_size": 1.6, "mean_absolute_difference_in_changes_between_members_as_percent_of_their_mean_size": 0.8}, "PBEsol against HSE06": {"on_each_member's_sign": {"agree": 5, "disagree": 0}, "on_each_pair's_order": {"agree": 9, "disagree": 0, "too_close_to_tell": 1}, "mean_difference": 0.186, "mean_absolute_difference_as_percent_of_the_mean_size": 7.8, "mean_absolute_difference_in_changes_between_members_as_percent_of_their_mean_size": 4.1}}}, {"quantity": "the change that the defect makes in an atom's Si 2p binding energy, in eV, with the defect in charge −1", "methods_and_checks": ["XPS binding energies by ΔSCF in VASP 6.6.1, with plane waves to 420 eV and PAW potentials, in the screened hybrid HSE06, the meta-GGA r²SCAN and the GGA PBEsol, each self-consistent. A binding energy is the total energy with one core electron taken from one atom, less the ground state's, with the atoms held. The valence electrons relax about the hole. The hole is spherical and has no spin, and the other core electrons are frozen, so there are no multiplets, spin–orbit splittings, satellites or widths. The structures were relaxed beforehand in our DFT code's HSE06. The runs have the one k-point (¼, ¼, ¼). The electron leaves the cell, and the hole's periodic images are removed by this study's own solution of Komsa and Pasquarello's model, with the layers' calculated optical permittivities. That leaves a lone hole at its nearest interface, with the thick layer on each side going on for ever, and with any layer of under 8.5 Å between them as it is. No layer has free carriers. The defect has the lowest form that a search found near its site, from starts that were built by rule or proposed by learned potentials. It's named as it was built, and its bonds show what it became. Only a few of the added and near atoms have a hole. Most near ones were picked for a bond to an added atom or for the largest change of their potential in our DFT code, so they aren't typical. Each charge has the spin that a search for lower electronic states found in our DFT code, and keeps it with the hole. Of the charges that stayed at the defect, those given are up to three that HSE06 has lowest as the Fermi level crosses the gap of Si, with the one at its top, and the neutral one of a bare O vacancy. None under −4 was tried, and those over +4 only for some impurities and added protons. The defect's own images are removed by that model too, with static permittivities, and its cell is lined up with the clean stack at the far atoms. Each binding energy is calculated as a difference from the same line in a gas, and put on an absolute scale by the measured Si 2p at 107.3 eV in SiH₄ (as given in Ozaki, arXiv:1607.05544, 2016). A shift uses no measured value. The valence edge of Si is its bulk's, at the layer's middle in the clean stack, in each functional's own bands, and a crystal's includes spin–orbit coupling. Its distance from this cell's last filled level is our DFT code's, with r²SCAN's for PBEsol. A measurement from the Fermi level is higher by that level's height over the edge. Against measurements, this study's HSE06 values (r²SCAN's at metals) were off on average by 0.32 eV (28.4%) in 55 shifts of atoms at interfaces or defects (with the right sign in 50 of the 51 of 0.3 eV or more), 0.33 eV (12.1%) in 16 shifts between layers (with the right sign in 16 of the 16 of 0.3 eV or more) and 0.42 eV (42% of a typical shift of 1 eV) in 38 lines counted from another element's or from a metal's Fermi level. Our marks are 25% with nine right signs in ten for each of the first two groups, and 0.5 eV for the third. By those, the first misses. Without GeO₂'s values, whose miss led us to change Ge's PAW file, the first group was 0.29 eV (26.6%) off, and the first misses. 49 more measured values have no calculated one. A measured peak's assignment to a bonding is itself often inferred, and some were measured on another shell, as Ga's and Ge's 3d. Of the shifts in the first two groups, Si's 36 were 0.20 eV (10.8%) off. As a test of the frozen core, HSE06's shifts between gas molecules were set against all-electron ΔSCF in PySCF: Si 2p was, on average over 5 shifts, 0.26 eV (12%) too large. Each value is one atom's, in one small model, and atoms of one bonding differ by a few tenths of an eV in a glass. The core is frozen but for the hole."], "members": [{"member": "a dangling bond on O, backed by one Si (built at H126), 7.5 Å into the amorphous SiO₂ from interface 1: Si142, 1.5 Å from the defect's centre, with bonds to four O", "HSE06": -2.84, "r²SCAN": -2.82, "PBEsol": -2.72}, {"member": "a dangling bond on O, backed by one Si (built at H130), 3.1 Å into the amorphous SiO₂ from interface 2: Si160, 1.8 Å from the defect's centre, with bonds to five O", "HSE06": -1.07, "r²SCAN": -1.04, "PBEsol": -0.99}, {"member": "a dangling bond on Si, backed by three Si (a centre of the Pb family) (built at H119), 1.1 Å into the Si from interface 1: Si111, 0.0 Å from the defect's centre, with bonds to three Si", "HSE06": -1.66, "r²SCAN": -1.64, "PBEsol": -1.4}, {"member": "a dangling bond on Si, backed by three Si (a model of the Pb1 centre) (built at H122), 0.5 Å into the Si from interface 2: Si4, 0.0 Å from the defect's centre, with bonds to three Si", "HSE06": -1.61, "r²SCAN": -1.59, "PBEsol": -1.34}], "agreement": {"margin": 0.1, "all methods": {"on_each_member's_sign": {"agree": 4, "disagree": 0}, "on_each_pair's_order": {"agree": 5, "disagree": 0, "too_close_to_tell": 1}}, "r²SCAN against HSE06": {"on_each_member's_sign": {"agree": 4, "disagree": 0}, "on_each_pair's_order": {"agree": 5, "disagree": 0, "too_close_to_tell": 1}, "mean_difference": 0.0225, "mean_absolute_difference_as_percent_of_the_mean_size": 1.3, "mean_absolute_difference_in_changes_between_members_as_percent_of_their_mean_size": 0.6}, "PBEsol against HSE06": {"on_each_member's_sign": {"agree": 4, "disagree": 0}, "on_each_pair's_order": {"agree": 5, "disagree": 0, "too_close_to_tell": 1}, "mean_difference": 0.182, "mean_absolute_difference_as_percent_of_the_mean_size": 10.2, "mean_absolute_difference_in_changes_between_members_as_percent_of_their_mean_size": 13.2}}}, {"quantity": "the change that the defect makes in an atom's O 1s binding energy, in eV, with the defect in charge +1", "methods_and_checks": ["XPS binding energies by ΔSCF in VASP 6.6.1, with plane waves to 420 eV and PAW potentials, in the screened hybrid HSE06, the meta-GGA r²SCAN and the GGA PBEsol, each self-consistent. A binding energy is the total energy with one core electron taken from one atom, less the ground state's, with the atoms held. The valence electrons relax about the hole. The hole is spherical and has no spin, and the other core electrons are frozen, so there are no multiplets, spin–orbit splittings, satellites or widths. The structures were relaxed beforehand in our DFT code's HSE06. The runs have the one k-point (¼, ¼, ¼). The electron leaves the cell, and the hole's periodic images are removed by this study's own solution of Komsa and Pasquarello's model, with the layers' calculated optical permittivities. That leaves a lone hole at its nearest interface, with the thick layer on each side going on for ever, and with any layer of under 8.5 Å between them as it is. No layer has free carriers. The defect has the lowest form that a search found near its site, from starts that were built by rule or proposed by learned potentials. It's named as it was built, and its bonds show what it became. Only a few of the added and near atoms have a hole. Most near ones were picked for a bond to an added atom or for the largest change of their potential in our DFT code, so they aren't typical. Each charge has the spin that a search for lower electronic states found in our DFT code, and keeps it with the hole. Of the charges that stayed at the defect, those given are up to three that HSE06 has lowest as the Fermi level crosses the gap of Si, with the one at its top, and the neutral one of a bare O vacancy. None under −4 was tried, and those over +4 only for some impurities and added protons. The defect's own images are removed by that model too, with static permittivities, and its cell is lined up with the clean stack at the far atoms. Each binding energy is calculated as a difference from the same line in a gas, and put on an absolute scale by the measured O 1s at 539.9 eV in H₂O (as given in Huang, J. Chem. Theory Comput., 20, 7990, 2024). A shift uses no measured value. The valence edge of Si is its bulk's, at the layer's middle in the clean stack, in each functional's own bands, and a crystal's includes spin–orbit coupling. Its distance from this cell's last filled level is our DFT code's, with r²SCAN's for PBEsol. A measurement from the Fermi level is higher by that level's height over the edge. Against measurements, this study's HSE06 values (r²SCAN's at metals) were off on average by 0.32 eV (28.4%) in 55 shifts of atoms at interfaces or defects (with the right sign in 50 of the 51 of 0.3 eV or more), 0.33 eV (12.1%) in 16 shifts between layers (with the right sign in 16 of the 16 of 0.3 eV or more) and 0.42 eV (42% of a typical shift of 1 eV) in 38 lines counted from another element's or from a metal's Fermi level. Our marks are 25% with nine right signs in ten for each of the first two groups, and 0.5 eV for the third. By those, the first misses. Without GeO₂'s values, whose miss led us to change Ge's PAW file, the first group was 0.29 eV (26.6%) off, and the first misses. 49 more measured values have no calculated one. A measured peak's assignment to a bonding is itself often inferred, and some were measured on another shell, as Ga's and Ge's 3d. Of the shifts in the first two groups, O's 12 were 0.50 eV (32.1%) off. As a test of the frozen core, HSE06's shifts between gas molecules were set against all-electron ΔSCF in PySCF: O 1s was, on average over 15 shifts, 0.02 eV (1%) off. Each value is one atom's, in one small model, and atoms of one bonding differ by a few tenths of an eV in a glass. The core is frozen but for the hole."], "members": [{"member": "a dangling bond on Si, backed by three O (built at H124), 3.4 Å into the amorphous SiO₂ from interface 1: O190, 1.7 Å from the defect's centre, with bonds to three Si", "HSE06": 3.09, "r²SCAN": 3.02}, {"member": "a dangling bond on Si, backed by three O (built at H128), 4.3 Å into the amorphous SiO₂ from interface 1: O223, 1.8 Å from the defect's centre, with bonds to three Si", "HSE06": 2.91, "r²SCAN": 2.9, "PBEsol": 2.78}], "agreement": {"margin": 0.1, "all methods": {"on_each_member's_sign": {"agree": 2, "disagree": 0}, "on_each_pair's_order": {"agree": 1, "disagree": 0}}, "r²SCAN against HSE06": {"on_each_member's_sign": {"agree": 2, "disagree": 0}, "on_each_pair's_order": {"agree": 1, "disagree": 0}, "mean_difference": -0.04, "mean_absolute_difference_as_percent_of_the_mean_size": 1.3, "mean_absolute_difference_in_changes_between_members_as_percent_of_their_mean_size": 33.3}}}, {"quantity": "the change that the defect makes in an atom's Si 2p binding energy, in eV, with the defect in charge +1", "methods_and_checks": ["XPS binding energies by ΔSCF in VASP 6.6.1, with plane waves to 420 eV and PAW potentials, in the screened hybrid HSE06, the meta-GGA r²SCAN and the GGA PBEsol, each self-consistent. A binding energy is the total energy with one core electron taken from one atom, less the ground state's, with the atoms held. The valence electrons relax about the hole. The hole is spherical and has no spin, and the other core electrons are frozen, so there are no multiplets, spin–orbit splittings, satellites or widths. The structures were relaxed beforehand in our DFT code's HSE06. The runs have the one k-point (¼, ¼, ¼). The electron leaves the cell, and the hole's periodic images are removed by this study's own solution of Komsa and Pasquarello's model, with the layers' calculated optical permittivities. That leaves a lone hole at its nearest interface, with the thick layer on each side going on for ever, and with any layer of under 8.5 Å between them as it is. No layer has free carriers. The defect has the lowest form that a search found near its site, from starts that were built by rule or proposed by learned potentials. It's named as it was built, and its bonds show what it became. Only a few of the added and near atoms have a hole. Most near ones were picked for a bond to an added atom or for the largest change of their potential in our DFT code, so they aren't typical. Each charge has the spin that a search for lower electronic states found in our DFT code, and keeps it with the hole. Of the charges that stayed at the defect, those given are up to three that HSE06 has lowest as the Fermi level crosses the gap of Si, with the one at its top, and the neutral one of a bare O vacancy. None under −4 was tried, and those over +4 only for some impurities and added protons. The defect's own images are removed by that model too, with static permittivities, and its cell is lined up with the clean stack at the far atoms. Each binding energy is calculated as a difference from the same line in a gas, and put on an absolute scale by the measured Si 2p at 107.3 eV in SiH₄ (as given in Ozaki, arXiv:1607.05544, 2016). A shift uses no measured value. The valence edge of Si is its bulk's, at the layer's middle in the clean stack, in each functional's own bands, and a crystal's includes spin–orbit coupling. Its distance from this cell's last filled level is our DFT code's, with r²SCAN's for PBEsol. A measurement from the Fermi level is higher by that level's height over the edge. Against measurements, this study's HSE06 values (r²SCAN's at metals) were off on average by 0.32 eV (28.4%) in 55 shifts of atoms at interfaces or defects (with the right sign in 50 of the 51 of 0.3 eV or more), 0.33 eV (12.1%) in 16 shifts between layers (with the right sign in 16 of the 16 of 0.3 eV or more) and 0.42 eV (42% of a typical shift of 1 eV) in 38 lines counted from another element's or from a metal's Fermi level. Our marks are 25% with nine right signs in ten for each of the first two groups, and 0.5 eV for the third. By those, the first misses. Without GeO₂'s values, whose miss led us to change Ge's PAW file, the first group was 0.29 eV (26.6%) off, and the first misses. 49 more measured values have no calculated one. A measured peak's assignment to a bonding is itself often inferred, and some were measured on another shell, as Ga's and Ge's 3d. Of the shifts in the first two groups, Si's 36 were 0.20 eV (10.8%) off. As a test of the frozen core, HSE06's shifts between gas molecules were set against all-electron ΔSCF in PySCF: Si 2p was, on average over 5 shifts, 0.26 eV (12%) too large. Each value is one atom's, in one small model, and atoms of one bonding differ by a few tenths of an eV in a glass. The core is frozen but for the hole."], "members": [{"member": "a dangling bond on Si, backed by three O (built at H124), 3.4 Å into the amorphous SiO₂ from interface 1: Si5, 2.5 Å from the defect's centre, with bonds to four O", "HSE06": 1.97}, {"member": "a dangling bond on Si, backed by three O (built at H128), 4.3 Å into the amorphous SiO₂ from interface 1: Si150, 2.5 Å from the defect's centre, with bonds to four O", "HSE06": 1.82}]}, {"quantity": "the change that the defect makes in an atom's O 1s binding energy, in eV, with the defect in charge 0", "methods_and_checks": ["XPS binding energies by ΔSCF in VASP 6.6.1, with plane waves to 420 eV and PAW potentials, in the screened hybrid HSE06, the meta-GGA r²SCAN and the GGA PBEsol, each self-consistent. A binding energy is the total energy with one core electron taken from one atom, less the ground state's, with the atoms held. The valence electrons relax about the hole. The hole is spherical and has no spin, and the other core electrons are frozen, so there are no multiplets, spin–orbit splittings, satellites or widths. The structures were relaxed beforehand in our DFT code's HSE06. The runs have the one k-point (¼, ¼, ¼). The electron leaves the cell, and the hole's periodic images are removed by this study's own solution of Komsa and Pasquarello's model, with the layers' calculated optical permittivities. That leaves a lone hole at its nearest interface, with the thick layer on each side going on for ever, and with any layer of under 8.5 Å between them as it is. No layer has free carriers. The defect has the lowest form that a search found near its site, from starts that were built by rule or proposed by learned potentials. It's named as it was built, and its bonds show what it became. Only a few of the added and near atoms have a hole. Most near ones were picked for a bond to an added atom or for the largest change of their potential in our DFT code, so they aren't typical. Each charge has the spin that a search for lower electronic states found in our DFT code, and keeps it with the hole. Of the charges that stayed at the defect, those given are up to three that HSE06 has lowest as the Fermi level crosses the gap of Si, with the one at its top, and the neutral one of a bare O vacancy. None under −4 was tried, and those over +4 only for some impurities and added protons. The defect's own images are removed by that model too, with static permittivities, and its cell is lined up with the clean stack at the far atoms. Each binding energy is calculated as a difference from the same line in a gas, and put on an absolute scale by the measured O 1s at 539.9 eV in H₂O (as given in Huang, J. Chem. Theory Comput., 20, 7990, 2024). A shift uses no measured value. The valence edge of Si is its bulk's, at the layer's middle in the clean stack, in each functional's own bands, and a crystal's includes spin–orbit coupling. Its distance from this cell's last filled level is our DFT code's, with r²SCAN's for PBEsol. A measurement from the Fermi level is higher by that level's height over the edge. Against measurements, this study's HSE06 values (r²SCAN's at metals) were off on average by 0.32 eV (28.4%) in 55 shifts of atoms at interfaces or defects (with the right sign in 50 of the 51 of 0.3 eV or more), 0.33 eV (12.1%) in 16 shifts between layers (with the right sign in 16 of the 16 of 0.3 eV or more) and 0.42 eV (42% of a typical shift of 1 eV) in 38 lines counted from another element's or from a metal's Fermi level. Our marks are 25% with nine right signs in ten for each of the first two groups, and 0.5 eV for the third. By those, the first misses. Without GeO₂'s values, whose miss led us to change Ge's PAW file, the first group was 0.29 eV (26.6%) off, and the first misses. 49 more measured values have no calculated one. A measured peak's assignment to a bonding is itself often inferred, and some were measured on another shell, as Ga's and Ge's 3d. Of the shifts in the first two groups, O's 12 were 0.50 eV (32.1%) off. As a test of the frozen core, HSE06's shifts between gas molecules were set against all-electron ΔSCF in PySCF: O 1s was, on average over 15 shifts, 0.02 eV (1%) off. Each value is one atom's, in one small model, and atoms of one bonding differ by a few tenths of an eV in a glass. The core is frozen but for the hole."], "members": [{"member": "a dangling bond on Si, backed by three O (built at H128), 3.3 Å into the amorphous SiO₂ from interface 1: O223, 3.4 Å from the defect's centre, with bonds to two Si", "HSE06": 0.0, "r²SCAN": 0.0, "PBEsol": 0.0}, {"member": "a dangling bond on Si, backed by three Si (a centre of the Pb family) (built at H119), 1.3 Å into the Si from interface 1: O218, 3.2 Å from the defect's centre, with bonds to two Si", "HSE06": -0.09, "r²SCAN": -0.1, "PBEsol": -0.14}, {"member": "a dangling bond on Si, backed by three Si (a model of the Pb1 centre) (built at H122), 0.8 Å into the Si from interface 2: O262, 3.6 Å from the defect's centre, with bonds to two Si", "HSE06": -0.02, "r²SCAN": -0.02, "PBEsol": -0.03}], "agreement": {"margin": 0.1, "all methods": {"on_each_member's_sign": {"agree": 0, "disagree": 0, "too_close_to_tell": 3}, "on_each_pair's_order": {"agree": 0, "disagree": 0, "too_close_to_tell": 3}}, "r²SCAN against HSE06": {"on_each_member's_sign": {"agree": 0, "disagree": 0, "too_close_to_tell": 3}, "on_each_pair's_order": {"agree": 0, "disagree": 0, "too_close_to_tell": 3}, "mean_difference": -0.00333, "mean_absolute_difference_as_percent_of_the_mean_size": null, "mean_absolute_difference_in_changes_between_members_as_percent_of_their_mean_size": null}, "PBEsol against HSE06": {"on_each_member's_sign": {"agree": 0, "disagree": 0, "too_close_to_tell": 3}, "on_each_pair's_order": {"agree": 0, "disagree": 0, "too_close_to_tell": 3}, "mean_difference": -0.02, "mean_absolute_difference_as_percent_of_the_mean_size": null, "mean_absolute_difference_in_changes_between_members_as_percent_of_their_mean_size": null}}}]}